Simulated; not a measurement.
{"formula": "Np3S5", "space_group": "Pnma", "property": "effective masses", "method": {"name": "r²SCAN without spin–orbit coupling or phonons, as the bare bands' conductivity masses, averaged over each edge's carriers at 300 K", "program": "The DFT code and BoltzTraP2 26.3.1", "known_error": "We have no test on magnets or on bands as narrow as its electrons', whose masses depend strongly on the functional, and whose real carriers often hop as small polarons."}, "notes": ["A carrier's mass is the harmonic mean over directions.", "The distance to the next band is the least at one k-point, among the states within 0.1 eV of the edge.", "A density-of-states mass is that of one band with both spins which would hold as many carriers.", "The moments are held in their order, which a real crystal may have lost at 300 K. Another order, even of nearly the same energy, can halve or double a heavy mass.", "Values are capped at 50 mₑ. A heavier mass is only rough, and the interpolation's noise can make it far too light.", "In reality an actinide's 5f bands are much changed by spin–orbit coupling and by correlation, which are left out, so the figures for any edge that is made of them are only a rough guide.", "The remaining notes are on the crystal's structure and ground state.", "A partly filled 5f shell has several states in r²SCAN, and a calculation can end in one that is up to 0.1 eV per atom above the lowest, with another gap and another ranking of the magnetic orders.", "The ground state's moments on neptunium are the spins alone, without the orbital moments that spin–orbit coupling brings. The real moments on neptunium, and their order, may be quite different, or they may vanish.", "r²SCAN puts the filled 5f levels of neptunium too high and the empty ones too low, so the real gap may be much wider than r²SCAN's.", "The ground state's band edges weren't searched for again with spin–orbit coupling, so its gap with that may be too wide. The ground state's two gaps alone don't show whether spin–orbit coupling has inverted the bands.", "With spin–orbit coupling a gap in r²SCAN is usually too narrow, unless the bands are inverted, so it needn't be nearer the real one than the gap without.", "r²SCAN can choose the wrong magnetic order, or give one to a crystal that really has none."], "caution": "Some of these results are doubtful; see the notes after them.", "structure": {"cell": {"a": 11.858, "b": 8.094, "c": 7.486}, "sites": [["Np", "4c", 0.0052, 0.25, 0.06], ["Np", "8d", 0.1761, 0.0026, 0.522], ["S", "4c", 0.0012, 0.25, 0.4563], ["S", "4c", 0.1883, 0.25, 0.8341], ["S", "4c", 0.2877, 0.25, 0.3081], ["S", "8d", 0.0967, 0.5373, 0.1665]], "relaxed_in": "r²SCAN", "starting_structure": "a measured one from the Crystallography Open Database"}, "values": {"electron_mass_mₑ": 8.4, "electron_masses_by_direction_mₑ": {"along b": 3.7, "along a": 22, "along c": 25}, "electron_density_of_states_mass_mₑ": 3.7, "effective_density_of_conduction_states_at_300_K_per_cm3": 1.8e+20, "conduction_bottom_at": "Γ", "distance_to_the_next_conduction_band_of_its_spin_eV": 0.0, "distance_to_the_conduction_bottom_of_the_other_spin_eV": 0.64, "hole_mass_mₑ": 2.1, "hole_masses_by_direction_mₑ": {"along b": 0.75, "along c": 11, "along a": "over 50"}, "hole_density_of_states_mass_mₑ": 2.9, "effective_density_of_valence_states_at_300_K_per_cm3": 1.2e+20, "valence_top_at": "Γ", "distance_to_the_next_valence_band_of_its_spin_eV": 0.0, "distance_to_the_valence_top_of_the_other_spin_eV": 0.99}, "ground_state": {"method": "r²SCAN", "program": "dft", "energy_above_hull_meV_per_atom": 0, "magnetic_order": "ferromagnetic", "kind_of_order_is_decided_in_this_method": false}, "notes_on_the_results": {"notes": ["Holes, whose edge lies at Γ: 0.75 mₑ along b, 11.1 along c and 63 along a, with a harmonic mean of 2.08. Their density-of-states mass, that of one band with both spins which would hold as many carriers as all their valleys do, is 2.89 mₑ. At the edge's own wavevector, the next band of its spin lies 0.02 eV lower. Among the states within 0.1 eV of the edge, that vertical distance falls to zero. The other spin's edge lies about 0.99 eV lower.", "The gap of these bands, 0.33 eV, is well under HSE06's, 1.15, so their edges may be other states than the real ones, or have other shapes.", "The remaining notes are on the crystal's structure and ground state.", "The magnetic order is undecided, since the runs disagree on how the lowest states rank.", "The magnetic order is in doubt, since the runs that ranked the orders may have filled the orbitals differently."]}, "run_times": {"this_property": ["r²SCAN single point with band energies, 11 runs (32 atoms, 72 k-points, spin-polarised): from 23 min (bands at 24 k-points) to 43 min (bands at 160 k-points) on 16 vCPUs (AMD EPYC), summing to 5.5 h.", "BoltzTraP2, band interpolation and Boltzmann transport (32 atoms, 28 bands, 488 irreducible k-points): 22 s on 4 vCPUs (AMD EPYC).", "Together these used 88 vCPU-hours."]}}